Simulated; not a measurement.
{"formula": "YbSnI4", "space_group": "P2/m", "property": "Bader charges", "method": {"name": "r²SCAN+rVV10, with Bader's analysis of the density", "program": "our DFT code", "known_error": "In our tests on over 100 crystals, our DFT code's and VASP's mean charges of an element differed by 0.01 e in the median, and by about 0.3 e at most, in perchlorates, where our DFT code's match a calculation with all the electrons."}, "notes": ["Sites are numbered by element in the order of the structure's list, and are given only where an element's atoms differ by 0.05 e or more.", "A Bader charge is not an oxidation state: in a salt it's usually smaller, and in an alloy it also counts how the atoms share the space.", "Our own script averages the atoms' charges, and gives any maximum of the density on a bond between two like atoms of a non-metal or metalloid to those atoms.", "The values leave out spin–orbit coupling.", "The remaining notes are on the crystal's structure and ground state.", "r²SCAN binds trivalent Yb too weakly, by about 0.6 eV for each Yb atom beyond its usual error, and divalent YbCl₂ by 0.4, in our tests against measurement.", "r²SCAN puts ytterbium's filled 4f states too high, so the real gap may be much wider than r²SCAN's.", "The ground state's two gaps alone don't show whether spin–orbit coupling has inverted the bands.", "With spin–orbit coupling a gap in r²SCAN+rVV10 is usually too narrow, unless the bands are inverted, so it needn't be nearer the real one than the gap without."], "structure": {"cell": {"a": 6.968, "b": 4.436, "c": 7.77, "beta": 90.44}, "sites": [["Yb", "1a", 0, 0, 0], ["Sn", "1f", 0, 0.5, 0.5], ["I", "2m", 0.2616, 0, 0.3255], ["I", "2n", 0.2566, 0.5, 0.8407]], "relaxed_in": "r²SCAN+rVV10", "starting_structure": "a calculated one from the Open Quantum Materials Database"}, "values": {"mean_charges_e": {"Yb": 1.49, "Sn": 0.95, "I": -0.61}, "charges_of_unlike_sites_e": {"I1": -0.57, "I2": -0.65}, "mean_basin_volumes_Å3": {"Yb": 17.9, "Sn": 25.1, "I": 49.0}}, "ground_state": {"method": "r²SCAN+rVV10", "program": "our DFT code", "energy_above_hull_meV_per_atom": 0, "magnetic_order": "none"}, "run_times": {"this_property": ["Our DFT code, r²SCAN+rVV10 single point with Bader charges (6 atoms, 168 k-points): 57 s on 4 vCPUs (Intel Xeon)."]}}